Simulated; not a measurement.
{"formula": "HfTi4Ru5", "space_group": "P4/mmm", "property": "Bader charges", "method": {"name": "r²SCAN, with Bader's analysis of the density", "program": "our DFT code", "known_error": "In our tests on over 100 crystals, our DFT code's and VASP's mean charges of an element differed by 0.01 e in the median, and by about 0.3 e at most, in perchlorates, where our DFT code's match a calculation with all the electrons."}, "notes": ["Sites are numbered by element in the order of the structure's list, and are given only where an element's atoms differ by 0.05 e or more.", "A Bader charge is not an oxidation state: in a salt it's usually smaller, and in an alloy it also counts how the atoms share the space.", "Our own script averages the atoms' charges, and gives any maximum of the density on a bond between two like atoms of a non-metal or metalloid to those atoms.", "Electrons between the atoms, as in an electride, count as an atom's unless the density has a maximum there.", "The values leave out spin–orbit coupling."], "values": {"mean_charges_e": {"Hf": 1.53, "Ti": 1.45, "Ru": -1.47}, "charges_of_unlike_sites_e": {"Ru1": -1.45, "Ru2": -1.5, "Ru3": -1.45}, "mean_basin_volumes_Å3": {"Hf": 12.4, "Ti": 9.2, "Ru": 20.0}}, "structure": {"cell": {"a": 3.099, "c": 15.523}, "sites": [["Hf", "1a", 0, 0, 0], ["Ti", "2g", 0, 0, 0.2054], ["Ti", "2g", 0, 0, 0.4018], ["Ru", "1d", 0.5, 0.5, 0.5], ["Ru", "2h", 0.5, 0.5, 0.1078], ["Ru", "2h", 0.5, 0.5, 0.3036]], "relaxed_in": "r²SCAN", "starting_structure": "a calculated one from the Alexandria database"}, "ground_state": {"method": "r²SCAN", "program": "our DFT code", "energy_above_hull_meV_per_atom": 20, "magnetic_order": "none"}, "run_times": {"this_property": ["Our DFT code, r²SCAN single point with Bader charges (10 atoms, 576 k-points): 30 s on 4 vCPUs (AMD EPYC)."]}}